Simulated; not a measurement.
{"what": "The passage of one Pb atom through graphene with a single C vacancy whose 3 rim atoms are replaced by N.", "series": ["Metals through graphene with a single C vacancy whose 3 rim atoms are replaced by N (the metal changes)", "Pb through openings in graphene (the opening changes)"], "method": "Plane-wave PAW DFT in our DFT code, with a smooth cutoff about 510 eV, Gaussian smearing of 0.05 eV, a dipole correction and a search for lower electronic states at each minimum and top. Structures, and every value that names no other method, are from r²SCAN+rVV10 on a shifted 2×2 k-mesh, at its own lattice constant. The values of HSE06+rVV10, rev-vdW-DF2, RPBE are single points at those structures, and not their own minima or saddles. HSE06's rVV10 has our DFT code's own fitted damping. RPBE has no dispersion. Each value under energies includes the change that r²SCAN+rVV10 gave on a shifted 4×4 k-mesh. The periodic cell is neutral, with one guest, and the sheet free-standing, with no substrate, metal film or field. Energies are static, with no zero-point or thermal terms, and with collinear spin and no spin–orbit coupling.", "search": "The learned potential PET-MAD-S 1.6 proposed the structures: it dropped the atom on up to ten spots of each face (or of one, where they're alike) and put it at 16 random places in the sheet, all within 2.3 Å of the defect's middle, and relaxed 15 ways through, of which 2 had their minima relaxed in DFT. The minima and tops given here were then relaxed in r²SCAN+rVV10, with every atom free and the cell fixed, the tops by a climbing elastic band. The atom was also dropped into the widest channel in r²SCAN+rVV10 itself. The path is the lowest over all those hops, which may be joined through copies by symmetry. Hops that looked far lower than the highest weren't climbed. No path was tried on which the atom stays behind in place of one of the sheet's, so a lower route may exist.", "lab_check": "The barriers are unchecked, as we found no measured one for a metal's passage through a known opening. Against related measurements, mostly on supported sheets or bulk crystals, r²SCAN+rVV10 missed two of our marks. Taking a top under the free atom's energy plus 0.3 eV as passable, it gave 4 of 5 reported outcomes (3 of them inferred with DFT's help), but not the only one that was blocked, Au at bilayer silica. For K on graphene it gave a binding 46% (0.46 eV) stronger, and a height just over 7% lower, than those on graphite, against marks of 25% and 7%. It met our marks on 6 bond lengths in graphene's holes (1.2% off on average; 4 are EXAFS fits of N-doped carbon powders) and on adatoms' sites and magnetism (5 of 6 right, but not Co's site).", "known_errors": "The search can miss a lower path or minimum. A second one, with other random starts and twice the effort, moved 5 of 58 random cases' barriers by over 0.1 eV: one down by 0.4 eV (53%), and four up by 8 to 14%. Another learned potential led DFT to a barrier over 0.1 eV lower in 2 of 27 (by 4 to 5%), and to such a deeper minimum in 1 of 28 (by 7% of its binding). Cells about twice as large moved 10 barriers by 0.05 eV on average (1.5% of their mean, but 45% of the smallest), and their binding energies by up to 7%, though the cases that depend most on the k-mesh weren't among them. In 4 cases VASP, on the same structures, differed by up to 0.02 eV in the barrier (at most 8%) and up to 0.13 eV in the binding energy (29% of that one).", "definitions": "A minimum counts if the guest has pulled none of the sheet's atoms from its place and lies within 3.1 Å of the defect's axis, or else only where no other was found. A landing is the lowest such one that an atom dropped from that side relaxed into, which can lie within the sheet, or at which the proposed paths stopped at over 0.5 Å from the middle on that side, if the way from there has the same top. A barrier is the path's top over that landing, so it leaves out the energy to get away again afterwards. The binding energy is the free atom's and the empty sheet's, less that of the deepest minimum that counts, which needn't lie on the path. A height is over the sheet's middle plane, as that lies about the atom. The solid metal is fcc Pb.", "empty_sheet": {"cell": "N3C68", "unstrained_lattice_constant_A": 2.455, "faces_are_alike": true, "widest_straight_channel_radius_to_the_nuclei_A": 1.5, "buckling_A": 0.37, "cell_moment_muB": {"r²SCAN+rVV10": 1.0, "HSE06+rVV10": 1.0, "rev-vdW-DF2": 0.68, "RPBE": 0.87}, "work_function_of_the_upper_face_eV": 4.62, "about": "This is the lowest form that was found from starts near the plain cut. One whose atoms have hopped to other sites could be lower.", "largest_move_as_the_opening_relaxed_A": 0.21}, "free_atom_moment_muB": {"r²SCAN+rVV10": 2.0, "HSE06+rVV10": 2.0, "rev-vdW-DF2": 2.0, "RPBE": 2.0}, "energies": {"barrier_from_above_eV": {"r²SCAN+rVV10": 6.1, "HSE06+rVV10": 6.27, "rev-vdW-DF2": 6.02, "RPBE": 5.78}, "binding_energy_eV": {"r²SCAN+rVV10": 3.84, "HSE06+rVV10": 3.88, "rev-vdW-DF2": 3.85, "RPBE": 2.96}, "top_over_the_free_atom_eV": {"r²SCAN+rVV10": 2.26, "HSE06+rVV10": 2.4, "rev-vdW-DF2": 2.17, "RPBE": 2.82}, "deepest_minimum_over_the_solid_metal_eV": {"r²SCAN+rVV10": -0.74}, "top_over_the_solid_metal_eV": {"r²SCAN+rVV10": 5.36}, "deepest_minimum_over_an_adatom_on_the_perfect_sheet_eV": {"r²SCAN+rVV10": -3.37, "HSE06+rVV10": -3.42, "rev-vdW-DF2": -3.38, "RPBE": -2.98}, "top_over_an_adatom_on_the_perfect_sheet_eV": {"r²SCAN+rVV10": 2.73, "HSE06+rVV10": 2.85, "rev-vdW-DF2": 2.64, "RPBE": 2.79}}, "agreement": {"barrier_from_above": "The 4 functionals span 0.49 eV (8% of r²SCAN+rVV10's value), and agree on the sign.", "binding_energy": "The 4 functionals span 0.92 eV (24% of r²SCAN+rVV10's value), and agree on the sign.", "top_over_the_free_atom": "The 4 functionals span 0.65 eV (29% of r²SCAN+rVV10's value), and agree on the sign."}, "rates": {"about": "log₁₀ of the passages a second of an atom at the upper landing, by Arrhenius's law with an assumed, and not calculated, attempt frequency of 10¹³ per second. It leaves out getting away on the far side, and the atom's leaving by easier ways.", "at_100_C": {"r²SCAN+rVV10": -69.4, "HSE06+rVV10": -71.7, "rev-vdW-DF2": -68.3, "RPBE": -65.1, "spread_in_decades": 6.6}, "at_400_C": {"r²SCAN+rVV10": -32.7, "HSE06+rVV10": -33.9, "rev-vdW-DF2": -32.1, "RPBE": -30.3, "spread_in_decades": 3.7}}, "landing_from_above": {"height_A": 1.76, "nearest_neighbours_A": {"N": [2.23, 2.23, 2.25]}, "guest_hirshfeld_moment_muB": 0.0, "guest_bader_charge_e": 1.21, "largest_move_of_a_sheet_atom_A": 0.56, "cell_moment_muB": {"r²SCAN+rVV10": 0.0, "HSE06+rVV10": 0.0, "rev-vdW-DF2": 0.0, "RPBE": 0.0}, "work_function_of_the_upper_face_eV": 3.18}, "top_of_the_path": {"height_A": 0.63, "nearest_neighbours_A": {"C": [2.08, 2.19], "N": [2.21]}, "guest_hirshfeld_moment_muB": 0.14, "guest_bader_charge_e": 1.47, "sheet_bonds_opened": ["C–N from 1.33 to 3.33 Å", "C–C from 1.45 to 2.87 Å"], "largest_move_of_a_sheet_atom_A": 2.64, "cell_moment_muB": {"r²SCAN+rVV10": 1.0, "HSE06+rVV10": 1.0, "rev-vdW-DF2": 0.88, "RPBE": 0.95}, "work_function_of_the_upper_face_eV": 4.03, "energy_of_bending_the_sheet_alone_eV": 7.38}, "path": {"about": "From above to below, in r²SCAN+rVV10, without the finer mesh. Energies count from the landing from above, and the images' include the smearing's entropy.", "steps": [{"minimum_eV": 0.0, "height_A": 1.76, "nearest_neighbours_A": {"N": [2.23, 2.23, 2.25]}}, {"hop": "climbed", "top_eV": 4.62, "images_height_A": [1.76, 1.64, 1.76, 1.78, 1.82], "images_eV": [0.0, 0.74, 3.45, 4.62, 4.53], "images_cell_moment_muB": [0.0, 0.0, 1.0, 1.0, 1.0]}, {"minimum_eV": 4.53, "height_A": 1.82, "nearest_neighbours_A": {"C": [2.31, 2.5], "N": [2.36]}}, {"hop": "climbed", "top_eV": 6.03, "images_height_A": [1.82, 1.71, 0.63, -0.36, -0.85, -0.96], "images_eV": [4.53, 4.67, 6.04, 5.68, 5.21, 5.12], "images_cell_moment_muB": [1.0, 1.0, 1.0, 0.0, 0.0, 0.0]}, {"minimum_eV": 5.1, "height_A": -0.96, "nearest_neighbours_A": {"C": [2.31], "N": [2.37, 2.5]}}, {"hop": "climbed", "top_eV": 5.19, "images_height_A": [-0.96, -1.12, -1.31, -1.38, -1.46], "images_eV": [5.1, 5.2, 5.09, 4.15, 3.75], "images_cell_moment_muB": [1.0, 1.0, 1.0, 1.0, 1.0]}, {"minimum_eV": 3.75, "height_A": -1.46, "nearest_neighbours_A": {"N": [2.33, 2.35, 2.43], "C": [2.39]}}, {"hop": "climbed", "top_eV": 3.95, "images_height_A": [-1.46, -1.64, -1.79, -1.78, -1.76], "images_eV": [3.75, 3.95, 2.73, 0.16, 0.0], "images_cell_moment_muB": [1.0, 1.0, 1.0, 0.0, 0.0]}, {"minimum_eV": 0.0, "height_A": -1.76, "nearest_neighbours_A": {"N": [2.23, 2.23, 2.25]}}], "crosses_this_far_from_the_axis_A": 0.8, "higher_paths_tops_eV": [7.16]}, "structures": {"about": "Cartesian positions in Å, from r²SCAN+rVV10, of the guest and of 24 of the sheet's atoms about its way.", "cell": [[14.728, 0.0, 0.0], [-7.364, 12.755, 0.0], [0.0, 0.0, 14.0]], "empty": ["N 1.30 -0.75 -0.04", "C -1.17 2.14 -0.05", "N -0.01 1.50 -0.17", "C -1.22 3.56 -0.01", "C 2.46 -4.25 0.03", "C 1.27 -2.08 0.02", "C 2.47 -2.84 0.02", "C 2.44 -0.06 -0.05", "C 3.70 -0.72 -0.03", "C 1.16 2.13 -0.10", "C 2.41 1.39 -0.09", "C 1.22 3.56 -0.03", "C 3.70 -2.13 0.00", "C 4.91 -0.01 -0.03", "C 3.64 2.10 -0.06", "C -3.69 -0.72 0.01", "C -3.69 -2.13 0.02", "C -2.47 -2.83 0.03", "C -2.44 -0.05 0.07", "N -1.30 -0.74 0.20", "C -2.41 1.39 0.01", "C 0.00 -4.20 0.05", "C -1.26 -2.08 0.10", "C 0.00 -2.78 0.07"], "landing_from_above": ["Pb 0.00 -0.01 2.00", "N 1.35 -0.77 0.39", "C -1.20 2.16 0.21", "N 0.00 1.56 0.39", "C -1.23 3.56 0.02", "C 2.46 -4.26 -0.04", "C 1.27 -2.12 0.21", "C 2.47 -2.85 0.02", "C 2.47 -0.04 0.20", "C 3.70 -0.72 0.02", "C 1.20 2.16 0.21", "C 2.43 1.40 0.21", "C 1.23 3.56 0.01", "C 3.70 -2.13 -0.03", "C 4.92 0.00 -0.04", "C 3.66 2.11 0.08", "C -3.70 -0.72 0.02", "C -3.70 -2.13 -0.03", "C -2.47 -2.85 0.02", "C -2.47 -0.04 0.20", "N -1.35 -0.78 0.39", "C -2.43 1.40 0.21", "C 0.00 -4.23 0.08", "C -1.27 -2.12 0.21", "C 0.00 -2.80 0.21"], "top_of_the_path": ["Pb 0.76 -0.84 0.08", "N 0.84 -1.90 -2.37", "C -1.15 2.11 0.15", "N 0.07 1.49 0.06", "C -1.20 3.54 0.10", "C 2.47 -4.25 -0.30", "C 1.66 -2.44 -1.73", "C 2.57 -2.90 -0.79", "C 2.56 0.11 -0.34", "C 3.73 -0.67 -0.43", "C 1.22 2.18 -0.05", "C 2.48 1.48 -0.19", "C 1.24 3.58 0.00", "C 3.74 -2.10 -0.52", "C 4.95 0.04 -0.27", "C 3.71 2.19 -0.16", "C -3.73 -0.71 0.39", "C -3.77 -2.12 0.42", "C -2.58 -2.87 0.50", "C -2.48 -0.03 0.44", "N -1.39 -0.80 0.61", "C -2.40 1.39 0.28", "C -0.02 -4.17 0.21", "C -1.41 -2.17 0.59", "C -0.17 -2.79 0.44"]}, "run_times": ["relaxation with r²SCAN+rVV10 in our DFT code (2 atoms): 4 s on 8 vCPUs (AMD EPYC).", "starting structures, relaxed by the learned potential PET-MAD-S 1.6 (71 atoms): 63 s on 4 vCPUs (AMD EPYC).", "r²SCAN+rVV10 relaxations in our DFT code, with searches for lower electronic states, 11 runs (71 to 72 atoms): 146 to 316 s each on 16 vCPUs (AMD EPYC).", "a search for resting places and paths, by the learned potential PET-MAD-S 1.6 (72 atoms): 575 s on 8 vCPUs (AMD EPYC).", "r²SCAN+rVV10 climbing elastic band in our DFT code, with a search for lower electronic states at its top, 5 runs (72 atoms): 785 to 1,244 s each on 16 vCPUs (AMD EPYC).", "single points in our DFT code, with searches for lower electronic states, by r²SCAN+rVV10, rev-vdW-DF2, RPBE, 4 runs (1 to 72 atoms): 259 to 321 s each on 16 vCPUs (AMD EPYC).", "HSE06+rVV10 single point in our DFT code, started from r²SCAN+rVV10's, with searches for lower electronic states, 4 runs (1 to 72 atoms): 26 to 43 s each on one H200.", "single points in our DFT code, with searches for lower electronic states, by r²SCAN+rVV10 (71 atoms): 139 s on 16 vCPUs (AMD EPYC).", "r²SCAN+rVV10 relaxation of the solid metal in our DFT code (1 atoms): 18 s on 8 vCPUs (AMD EPYC)."]}